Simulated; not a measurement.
{"formula": "ScGe", "space_group": "Cmcm", "property": "phonon-limited electrical resistivity", "method": {"name": "Harmonic phonons and their coupling to the electrons by linear response in r²SCAN, without spin–orbit coupling, and then the Boltzmann equation, whose result our own script scales to the converged plasma energy", "program": "dft", "known_error": "In our tests it gave 0.35 to 1.6 times the measured resistivities of 37 compounds, and typically 0.85 times."}, "notes": ["The mesh of phonons stands for a supercell 11 Å wide. The electrons' smearing of 0.4 eV, with which the phonons were calculated, can hide a weak charge-density wave.", "The resistivity that is given without an axis is the inverse of the conductivity's mean over directions, the mean free path is a mean too, and the plasma energy a root mean square.", "In our tests on 20 superconductors, λ in r²SCAN was typically 1.5 times the value inferred from experiment."], "structure": {"cell": {"a": 4.013, "b": 10.085, "c": 3.768}, "sites": [["Sc", "4c", 0, 0.1364, 0.25], ["Ge", "4c", 0, 0.4102, 0.25]], "relaxed_in": "r²SCAN", "starting_structure": "a calculated one from the Materials Project"}, "values": {"resistivity_300K_microohm_cm": 22, "resistivity_by_axis_300K_microohm_cm": {"a": 63, "b": 33, "c": 11}, "resistivity_rise_300K_percent_per_K": 0.38, "resistivity_77K_microohm_cm": 2.7, "resistivity_of_8nm_wire_along_best_of_three_axes_300K_microohm_cm": 17, "current_weighted_mean_free_path_300K_nm": 8.3, "drude_lifetime_300K_fs": 14, "electronic_thermal_conductivity_by_wiedemann_franz_300K_W_per_m_K": 34, "plasma_energy_eV": 4.0, "plasma_energy_by_axis_eV": {"a": 2.2, "b": 3.1, "c": 5.8}, "root_mean_square_fermi_speed_1e6_m_per_s": 0.5, "states_of_both_spins_at_fermi_level_per_eV_per_atom": 0.47, "electron_phonon_coupling_lambda": 0.27, "transport_electron_phonon_coupling": 0.31, "phonon_energy_below_which_half_of_the_transport_coupling_lies_meV": 22, "phonon_energy_below_which_half_of_the_resistivity_at_77K_lies_meV": 18}, "ground_state": {"method": "r²SCAN", "program": "dft", "energy_above_hull_meV_per_atom": 0, "magnetic_order": "none"}, "notes_on_the_results": {"notes": ["In μΩ cm, the resistivity is 1207 times the transport coupling, λ_tr, over the square of the plasma energy in eV, times 0.94 for how fully 300 K excites the phonons, and times 0.99 for the rest: the current favours the states that scatter least, and the bands change within kT of the Fermi level. The rise with temperature and the value at 77 K are by Ziman's formula, which at 77 K lay 10 to 80% above the full Boltzmann equation in our tests.", "The wire is a square one along c, the best of three directions at right angles, whose walls scatter every electron diffusely. Wires in other directions may differ: in our two tests on cubic metals, they gave up to 7% more in NiAl, and about twice as much in ReO₃.", "The mean free path isn't scaled to the converged plasma energy, and its convergence with the mesh for the Fermi surface wasn't checked. With an eighth of the points on the mesh for the Fermi surface, the resistivity comes out within 1%, and changes by up to 2% along single directions, and the wire's differs by under 1%. The full mesh's density of states is within 3% of the converged one. The phonons' own mesh wasn't refined. The phonons were calculated directly at none of the wavevectors that would double the primitive cell, so an instability there could be missed."]}, "run_times": {"this_property": ["r²SCAN single point (4 atoms, 120 k-points): 5 s on 4 vCPUs (AMD EPYC).", "r²SCAN relaxation (4 atoms, 480 k-points, 4 steps): 9 s on 4 vCPUs (Intel Xeon).", "r²SCAN relaxation (4 atoms, 2,880 k-points, 3 steps): 10 s on 16 vCPUs (AMD EPYC).", "r²SCAN DFPT electron–phonon coupling with its ground state, Boltzmann resistivity and Eliashberg equations (4 atoms, 9×9×9 k-mesh, 3×3×3 q-mesh, 22×22×22 fine k- and q-mesh): 30 min on 60 vCPUs (Intel Xeon).", "Together these used 30 vCPU-hours."]}}